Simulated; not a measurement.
{"formula": "RbMnPaS3", "space_group": "Cmcm", "property": "a calculation that gave no result", "of": {"calculation": "a sum over the Fermi surface"}, "method": {"name": "a sum over the Fermi surface, for the crystal as relaxed in r²SCAN+rVV10", "program": "dft"}, "notes": ["The remaining notes are on the crystal's structure and ground state.", "Few compounds of Pa have been made, so a missing competing phase is likelier than usual.", "A partly filled 5f shell has several states in r²SCAN, and a calculation can end in one that is up to 0.1 eV per atom above the lowest, with another gap and another ranking of the magnetic orders.", "r²SCAN puts the filled 5f levels of protactinium too high and the empty ones too low, which can close a gap, and then makes its magnetic order unreliable.", "r²SCAN+rVV10 can give a metal moments that are too large, or that the real one lacks, and can choose the wrong order."], "caution": "The crystal's structure or ground state is in some doubt; see the notes after the results.", "structure": {"cell": {"a": 4.055, "b": 14.394, "c": 10.418}, "sites": [["Rb", "4c", 0, 0.2628, 0.25], ["Mn", "4c", 0, 0.5355, 0.25], ["Pa", "4a", 0, 0, 0], ["S", "4c", 0, 0.9458, 0.25], ["S", "8f", 0, 0.3766, 0.5582]], "relaxed_in": "r²SCAN+rVV10", "starting_structure": "a calculated one from the Alexandria database"}, "ground_state": {"method": "r²SCAN+rVV10", "program": "dft", "energy_above_hull_meV_per_atom": 15, "magnetic_order": "ferrimagnetic", "kind_of_order_is_decided_in_this_method": false}, "notes_on_the_results": {"notes": ["The sums over the Fermi surface didn't settle. Its pockets are too small for the densest k-meshes that were used.", "The remaining notes are on the crystal's structure and ground state.", "The ground state's moments on protactinium are the spins alone, without the orbital moments that spin–orbit coupling brings. The real moments on protactinium, and their order, may be quite different, or they may vanish.", "The magnetic order is undecided, since the lowest states are too close to rank with confidence.", "The ground state's bands, in r²SCAN+rVV10, touch or overlap only slightly, and that functional can close a real gap.", "Spin–orbit coupling takes the ground state's density of states at the Fermi level from 0.11 to 0.19 per eV per atom."]}, "run_times": {"this_calculation": ["r²SCAN+rVV10 single point with band energies, 40 runs (12 atoms, 288 k-points, spin-polarised): from 18 s (bands at 66 k-points) to 2.5 min (bands at 731 k-points) on 16 vCPUs, summing to 37 min.", "BoltzTraP2, band interpolation and Boltzmann transport, 5 runs (12 atoms, 8 bands): from 3 s (144 irreducible k-points) to 33 s (2,208 irreducible k-points) on 4 vCPUs (AMD EPYC), summing to 53 s.", "BoltzTraP2, band interpolation and Boltzmann transport, 2 runs (12 atoms, 8 bands): 2.0 min (6,055 irreducible k-points) and 21 min (16,811 irreducible k-points) on 32 vCPUs (AMD EPYC).", "Together these used 22 vCPU-hours."]}}